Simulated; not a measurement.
{"formula": "RbZn(HSeO3)2Br", "space_group": "P2/c", "property": "elastic stiffness", "method": {"name": "r²SCAN, from the stresses under strains of about 1% with the atoms relaxed, at 0 K", "program": "dft", "known_error": "In our tests of r²SCAN on semiconductors and insulators without moments, the bulk modulus was typically 6% from the measured one (167 crystals), and the shear modulus 4%, mostly too high (57)."}, "notes": ["The constants are the independent ones, in Voigt's notation, with x along a and y in the plane of a and b.", "The first three moduli are a polycrystal's, as Hill's means of Reuss's and Voigt's bounds, and they give the sound speeds and the Debye temperature. The hydrostatic bulk modulus is a single crystal's, in the limit of zero pressure. The minimum conductivity is Cahill's estimate of what vibrations alone would carry in the same solid fully disordered, at high temperature, and isn't the crystal's.", "An elastically stable crystal can still have unstable vibrations.", "The remaining notes are on the crystal's structure and ground state.", "The gap in r²SCAN is typically 20 to 30% too narrow, by our tests."], "structure": {"cell": {"a": 6.489, "b": 6.264, "c": 10.732, "beta": 103.35}, "sites": [["Rb", "2e", 0, 0.167, 0.25], ["Zn", "2f", 0.5, 0.5521, 0.25], ["H", "4g", 0.0667, 0.3421, 0.59], ["Se", "4g", 0.295, 0.3157, 0.9869], ["Br", "2f", 0.5, 0.9436, 0.25], ["O", "4g", 0.035, 0.2203, 0.9239], ["O", "4g", 0.2464, 0.4534, 0.1145], ["O", "4g", 0.3133, 0.4879, 0.3827]], "relaxed_in": "r²SCAN", "starting_structure": "a calculated one from the Materials Project"}, "values": {"bulk_modulus_GPa": 26.7, "shear_modulus_GPa": 14.0, "young_modulus_GPa": 35.7, "poisson_ratio": 0.28, "elastically_stable": true, "elastic_constants_GPa": {"C11": 47.1, "C12": 15.5, "C13": 19.5, "C22": 27.8, "C23": 17.7, "C33": 85.4, "C44": 16.9, "C55": 15.0, "C66": 9.2, "C15": 0.1, "C25": 1.7, "C35": -10.0, "C46": -0.5}, "density_g_per_cm3": 3.81, "hydrostatic_bulk_modulus_GPa": 23.8, "bulk_modulus_bounds_GPa": [23.8, 29.5], "shear_modulus_bounds_GPa": [12.5, 15.4], "universal_anisotropy_index": 1.4, "bulk_over_shear_modulus": 1.91, "young_moduli_along_x_y_z_GPa": [37.2, 20.3, 63.8], "linear_compressibilities_along_x_y_z_per_TPa": [10.6, 28.0, 3.37], "longitudinal_sound_speed_km_per_s": 3.45, "transverse_sound_speed_km_per_s": 1.91, "mean_sound_speed_km_per_s": 2.13, "debye_temperature_K": 250, "minimum_lattice_thermal_conductivity_W_per_m_K": 0.63}, "ground_state": {"method": "r²SCAN", "program": "dft", "energy_above_hull_meV_per_atom": 0, "magnetic_order": "none"}, "run_times": {"this_property": ["r²SCAN relaxation in a fixed cell for the elastic constants, 9 runs (26 atoms, 48 k-points): from 19 s (4 steps) to 38 s (7 steps) on 16 vCPUs (AMD EPYC), summing to 4.3 min."]}}